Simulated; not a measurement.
{"formula": "Ni14SiP", "space_group": "P4/mmm", "property": "orbital make-up of the electronic states", "method": {"name": "r²SCAN, with Löwdin's projections of the states", "program": "our DFT code", "known_error": "In our tests on 61 crystals, our DFT code and VASP agreed within 0.05 eV on a centre and 1 point on a share nine times in ten, but another choice of orbitals often changes a share by 10 to 60% of itself, and typically moves a centre by 0.1 eV, or by 0.3 for an early metal's d and 0.7 for a metal's p."}, "notes": ["Our DFT code projects the states on free atoms' orbitals, made orthogonal by Löwdin's method, and our own script averages over energy, so counts and shares are approximate.", "A shell's centre is the mean energy of the middle 80% of its filled states, over all its element's atoms, and its marks are the means around their 10% and 90% points. Its count includes its share of the bonds, so a formally empty shell has one too.", "Energies are from the Fermi level, and states are counted down to −12 eV, or −17 for Si 3p and P 3p. A shell may have gaps between its marks, so its centre is a mean and needn't be a level. Weight in a distant band can pull a mark far out, and the centre too.", "Densities of states are of both spins, and are converged to about 5%, except beside narrow peaks and in dips. Those at the Fermi level are averaged over about 0.1 eV, so beside a steep edge they take in its tail.", "The rest of the states lies in shells that aren't named, such as most elements' outer s, or in no orbital, as between the atoms. Most metals' empty p shells aren't projected on, so their neighbours' counts and shares take in part of that weight.", "The remaining notes are on the crystal's structure and ground state.", "r²SCAN can give a metal moments that are too large, or that the real one lacks, and can choose the wrong order."], "values": {"filled_shells": {"Ni 3d": {"electrons_per_atom": 8.8, "centre_eV": -2.32, "lower_mark_eV": -4.4, "upper_mark_eV": -0.7}, "Si 3p": {"electrons_per_atom": 3.1, "centre_eV": -5.18, "lower_mark_eV": -7.7, "upper_mark_eV": -2.0}, "P 3p": {"electrons_per_atom": 3.8, "centre_eV": -6.02, "lower_mark_eV": -8.0, "upper_mark_eV": -2.3}}, "states_at_the_fermi_level_per_eV_per_atom": 1.27, "mean_states_per_eV_per_atom_in_ranges_from_the_fermi_level": {"−1.5 to 0 eV": 1.67, "−0.3 to 0 eV": 1.09, "0 to 0.3 eV": 1.11, "0 to 1.5 eV": 0.57}, "shares_at_the_fermi_level_percent": {"Ni 3d": 92, "P 3p": 1, "Si 3p": 1, "the rest": 5}, "states_at_the_fermi_level_per_eV_per_atom_of_its_element": {"Ni 3d": 1.34, "Si 3p": 0.21, "P 3p": 0.27}}, "structure": {"cell": {"a": 4.935, "c": 6.873}, "sites": [["Ni", "1a", 0, 0, 0], ["Ni", "1c", 0.5, 0.5, 0], ["Ni", "2e", 0, 0.5, 0.5], ["Ni", "2f", 0, 0.5, 0], ["Ni", "8r", 0.2508, 0.2508, 0.2536], ["Si", "1b", 0, 0, 0.5], ["P", "1d", 0.5, 0.5, 0.5]], "relaxed_in": "r²SCAN", "starting_structure": "a calculated one from the Alexandria database"}, "ground_state": {"method": "r²SCAN", "program": "our DFT code", "energy_above_hull_meV_per_atom": 77, "magnetic_order": "ferromagnetic"}, "notes_on_the_results": {"notes": ["Within 1.5 eV of the Fermi level the density of states, per eV and atom and averaged over about 0.1 eV, is highest (2.74) at −1.10 eV. Within 1.5 eV of the Fermi level it is lowest (0.33) at the upper end of that range."]}, "run_times": {"this_property": ["Our DFT code, r²SCAN single point with density of states (16 atoms, 245 k-points, 1,690-point k-mesh for the density of states, spin-polarised): 1.7 min on 16 vCPUs (Intel Xeon)."]}}